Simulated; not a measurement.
{"formula": "La4Al2O9", "space_group": "P2_1/c", "property": "infrared spectrum", "method": {"name": "r²SCAN, from the harmonic vibrations at Γ and the Born charges", "program": "dft", "known_error": "In our tests of r²SCAN on 200 measured infrared and Raman lines of 41 crystals, half of the frequencies were within 1.6% and nine in ten within 7%, soft ones worst, but no intensity was compared with a measurement."}, "notes": ["By symmetry, the optical modes are 45Ag + 45Bg, seen in Raman spectra alone; and 44Au + 43Bu, seen in infrared spectra alone.", "Only a few kinds of bond are examined in naming a mode's motion, so it may also stretch others.", "The lines are at their harmonic, transverse frequencies. Stability away from Γ wasn't calculated. Intensities are areas, averaged over directions and for a mole of the formula as it's written. A relative one has the largest as 100, and is null where symmetry forbids the line. Brackets give the direction of the field that is absorbed. Only the main shares of the kinetic energy are given.", "The remaining notes are on the crystal's structure and ground state.", "The gap in r²SCAN is typically 20 to 30% too narrow, by our tests."], "caution": "Some of these results are doubtful; see the notes after them.", "values": {"infrared_active_lines": 87, "strongest_line_cm-1": 751, "its_intensity_km_per_mol": 1139, "total_intensity_km_per_mol": 11943, "highest_polar_longitudinal_frequency_cm-1": 888, "lines": [{"frequency_cm-1": 73, "symmetry": "Au (∥ b)", "relative_intensity": 0, "raman_active": false, "kinetic_energy": "La 92%"}, {"frequency_cm-1": 74, "symmetry": "Ag", "relative_intensity": null, "raman_active": true, "kinetic_energy": "La 76%, O 23%"}, {"frequency_cm-1": 75, "symmetry": "Bg", "relative_intensity": null, "raman_active": true, "kinetic_energy": "La 90%"}, {"frequency_cm-1": 77, "symmetry": "Au (∥ b)", "relative_intensity": 0, "raman_active": false, "kinetic_energy": "La 92%"}, {"frequency_cm-1": 79, "symmetry": "Bg", "relative_intensity": null, "raman_active": true, "kinetic_energy": "La 77%, O 21%"}, {"frequency_cm-1": 80, "symmetry": "Ag", "relative_intensity": null, "raman_active": true, "kinetic_energy": "La 81%"}, {"frequency_cm-1": 86, "symmetry": "Bu (⊥ b)", "relative_intensity": 1, "raman_active": false, "kinetic_energy": "La 80%, O 17%"}, {"frequency_cm-1": 87, "symmetry": "Ag", "relative_intensity": null, "raman_active": true, "kinetic_energy": "La 88%"}, {"frequency_cm-1": 90, "symmetry": "Ag", "relative_intensity": null, "raman_active": true, "kinetic_energy": "La 84%"}, {"frequency_cm-1": 90, "symmetry": "Au (∥ b)", "relative_intensity": 0, "raman_active": false, "kinetic_energy": "La 96%"}, {"frequency_cm-1": 92, "symmetry": "Bg", "relative_intensity": null, "raman_active": true, "kinetic_energy": "La 84%"}, {"frequency_cm-1": 93, "symmetry": "Bu (⊥ b)", "relative_intensity": 0, "raman_active": false, "kinetic_energy": "La 94%"}, {"frequency_cm-1": 94, "symmetry": "Bu (⊥ b)", "relative_intensity": 1, "raman_active": false, "kinetic_energy": "La 90%"}, {"frequency_cm-1": 94, "symmetry": "Au (∥ b)", "relative_intensity": 0, "raman_active": false, "kinetic_energy": "La 90%"}, {"frequency_cm-1": 95, "symmetry": "Bg", "relative_intensity": null, "raman_active": true, "kinetic_energy": "La 94%"}, {"frequency_cm-1": 101, "symmetry": "Ag", "relative_intensity": null, "raman_active": true, "kinetic_energy": "La 89%"}, {"frequency_cm-1": 103, "symmetry": "Ag", "relative_intensity": null, "raman_active": true, "kinetic_energy": "La 92%"}, {"frequency_cm-1": 103, "symmetry": "Bu (⊥ b)", "relative_intensity": 0, "raman_active": false, "kinetic_energy": "La 94%"}, {"frequency_cm-1": 107, "symmetry": "Bg", "relative_intensity": null, "raman_active": true, "kinetic_energy": "La 92%"}, {"frequency_cm-1": 108, "symmetry": "Au (∥ b)", "relative_intensity": 0, "raman_active": false, "kinetic_energy": "La 69%, O 28%"}, {"frequency_cm-1": 110, "symmetry": "Ag", "relative_intensity": null, "raman_active": true, "kinetic_energy": "La 93%"}, {"frequency_cm-1": 111, "symmetry": "Bg", "relative_intensity": null, "raman_active": true, "kinetic_energy": "La 94%"}, {"frequency_cm-1": 113, "symmetry": "Au (∥ b)", "relative_intensity": 0, "raman_active": false, "kinetic_energy": "La 82%"}, {"frequency_cm-1": 115, "symmetry": "Bu (⊥ b)", "relative_intensity": 2, "raman_active": false, "kinetic_energy": "La 91%"}, {"frequency_cm-1": 117, "symmetry": "Ag", "relative_intensity": null, "raman_active": true, "kinetic_energy": "La 90%"}, {"frequency_cm-1": 117, "symmetry": "Au (∥ b)", "relative_intensity": 0, "raman_active": false, "kinetic_energy": "La 82%, O 15%"}, {"frequency_cm-1": 122, "symmetry": "Bg", "relative_intensity": null, "raman_active": true, "kinetic_energy": "La 79%, O 20%"}, {"frequency_cm-1": 123, "symmetry": "Bu (⊥ b)", "relative_intensity": 13, "raman_active": false, "kinetic_energy": "La 76%, O 20%"}, {"frequency_cm-1": 125, "symmetry": "Ag", "relative_intensity": null, "raman_active": true, "kinetic_energy": "La 57%, O 33%"}, {"frequency_cm-1": 130, "symmetry": "Au (∥ b)", "relative_intensity": 0, "raman_active": false, "kinetic_energy": "O 47%, La 47%"}, {"frequency_cm-1": 131, "symmetry": "Bg", "relative_intensity": null, "raman_active": true, "kinetic_energy": "La 67%, O 29%"}, {"frequency_cm-1": 131, "symmetry": "Bu (⊥ b)", "relative_intensity": 10, "raman_active": false, "kinetic_energy": "La 75%, O 19%"}, {"frequency_cm-1": 133, "symmetry": "Au (∥ b)", "relative_intensity": 0, "raman_active": false, "kinetic_energy": "La 77%, O 21%"}, {"frequency_cm-1": 139, "symmetry": "Bu (⊥ b)", "relative_intensity": 23, "raman_active": false, "kinetic_energy": "La 57%, O 35%"}, {"frequency_cm-1": 141, "symmetry": "Bg", "relative_intensity": null, "raman_active": true, "kinetic_energy": "La 59%, O 38%"}, {"frequency_cm-1": 142, "symmetry": "Ag", "relative_intensity": null, "raman_active": true, "kinetic_energy": "O 50%, La 39%"}, {"frequency_cm-1": 144, "symmetry": "Au (∥ b)", "relative_intensity": 0, "raman_active": false, "kinetic_energy": "La 47%, O 45%"}, {"frequency_cm-1": 149, "symmetry": "Bu (⊥ b)", "relative_intensity": 9, "raman_active": false, "kinetic_energy": "O 70%, La 17%"}, {"frequency_cm-1": 152, "symmetry": "Ag", "relative_intensity": null, "raman_active": true, "kinetic_energy": "O 54%, La 35%"}, {"frequency_cm-1": 152, "symmetry": "Bg", "relative_intensity": null, "raman_active": true, "kinetic_energy": "La 48%, O 43%"}, {"frequency_cm-1": 156, "symmetry": "Ag", "relative_intensity": null, "raman_active": true, "kinetic_energy": "La 50%, O 46%"}, {"frequency_cm-1": 157, "symmetry": "Bg", "relative_intensity": null, "raman_active": true, "kinetic_energy": "O 51%, La 36%"}, {"frequency_cm-1": 157, "symmetry": "Bg", "relative_intensity": null, "raman_active": true, "kinetic_energy": "La 65%, O 29%"}, {"frequency_cm-1": 161, "symmetry": "Au (∥ b)", "relative_intensity": 2, "raman_active": false, "kinetic_energy": "La 72%, O 24%"}, {"frequency_cm-1": 161, "symmetry": "Bu (⊥ b)", "relative_intensity": 7, "raman_active": false, "kinetic_energy": "La 53%, O 47%"}, {"frequency_cm-1": 167, "symmetry": "Ag", "relative_intensity": null, "raman_active": true, "kinetic_energy": "La 52%, O 39%"}, {"frequency_cm-1": 168, "symmetry": "Au (∥ b)", "relative_intensity": 0, "raman_active": false, "kinetic_energy": "O 51%, La 34%"}, {"frequency_cm-1": 176, "symmetry": "Bu (⊥ b)", "relative_intensity": 7, "raman_active": false, "kinetic_energy": "La 58%, O 36%"}, {"frequency_cm-1": 177, "symmetry": "Bg", "relative_intensity": null, "raman_active": true, "kinetic_energy": "La 56%, O 38%"}, {"frequency_cm-1": 180, "symmetry": "Au (∥ b)", "relative_intensity": 0, "raman_active": false, "kinetic_energy": "O 52%, La 42%"}, {"frequency_cm-1": 185, "symmetry": "Bg", "relative_intensity": null, "raman_active": true, "kinetic_energy": "La 77%, O 19%"}, {"frequency_cm-1": 186, "symmetry": "Bu (⊥ b)", "relative_intensity": 7, "raman_active": false, "kinetic_energy": "La 66%, O 31%"}, {"frequency_cm-1": 187, "symmetry": "Ag", "relative_intensity": null, "raman_active": true, "kinetic_energy": "La 61%, O 36%"}, {"frequency_cm-1": 196, "symmetry": "Ag", "relative_intensity": null, "raman_active": true, "kinetic_energy": "O 54%, La 38%"}, {"frequency_cm-1": 197, "symmetry": "Au (∥ b)", "relative_intensity": 16, "raman_active": false, "kinetic_energy": "O 52%, La 38%"}, {"frequency_cm-1": 197, "symmetry": "Bu (⊥ b)", "relative_intensity": 39, "raman_active": false, "kinetic_energy": "O 60%, La 33%"}, {"frequency_cm-1": 198, "symmetry": "Ag", "relative_intensity": null, "raman_active": true, "kinetic_energy": "O 56%, La 33%"}, {"frequency_cm-1": 198, "symmetry": "Bg", "relative_intensity": null, "raman_active": true, "kinetic_energy": "La 51%, O 44%"}, {"frequency_cm-1": 203, "symmetry": "Au (∥ b)", "relative_intensity": 23, "raman_active": false, "kinetic_energy": "La 57%, O 39%"}, {"frequency_cm-1": 203, "symmetry": "Bu (⊥ b)", "relative_intensity": 1, "raman_active": false, "kinetic_energy": "La 67%, O 27%"}, {"frequency_cm-1": 208, "symmetry": "Bg", "relative_intensity": null, "raman_active": true, "kinetic_energy": "O 47%, La 30%, Al 23%"}, {"frequency_cm-1": 210, "symmetry": "Bu (⊥ b)", "relative_intensity": 28, "raman_active": false, "kinetic_energy": "O 57%, Al 24%, La 18%", "motion": "stretches La–O"}, {"frequency_cm-1": 210, "symmetry": "Au (∥ b)", "relative_intensity": 70, "raman_active": false, "kinetic_energy": "O 61%, La 24%, Al 15%", "motion": "stretches La–O"}, {"frequency_cm-1": 212, "symmetry": "Ag", "relative_intensity": null, "raman_active": true, "kinetic_energy": "O 63%, La 34%", "motion": "stretches La–O"}, {"frequency_cm-1": 213, "symmetry": "Bu (⊥ b)", "relative_intensity": 15, "raman_active": false, "kinetic_energy": "O 70%, Al 15%", "motion": "stretches La–O"}, {"frequency_cm-1": 217, "symmetry": "Bg", "relative_intensity": null, "raman_active": true, "kinetic_energy": "O 70%, La 18%", "motion": "bends Al₂O₇ groups"}, {"frequency_cm-1": 222, "symmetry": "Au (∥ b)", "relative_intensity": 6, "raman_active": false, "kinetic_energy": "O 69%, Al 24%", "motion": "stretches La–O"}, {"frequency_cm-1": 223, "symmetry": "Ag", "relative_intensity": null, "raman_active": true, "kinetic_energy": "O 63%, Al 27%", "motion": "stretches La–O"}, {"frequency_cm-1": 227, "symmetry": "Bg", "relative_intensity": null, "raman_active": true, "kinetic_energy": "O 67%, La 22%"}, {"frequency_cm-1": 230, "symmetry": "Ag", "relative_intensity": null, "raman_active": true, "kinetic_energy": "O 79%", "motion": "stretches La–O"}, {"frequency_cm-1": 232, "symmetry": "Au (∥ b)", "relative_intensity": 9, "raman_active": false, "kinetic_energy": "O 73%, La 19%", "motion": "stretches La–O"}, {"frequency_cm-1": 237, "symmetry": "Bu (⊥ b)", "relative_intensity": 8, "raman_active": false, "kinetic_energy": "O 78%", "motion": "stretches La–O"}, {"frequency_cm-1": 238, "symmetry": "Au (∥ b)", "relative_intensity": 0, "raman_active": false, "kinetic_energy": "O 85%", "motion": "bends Al₂O₇ groups"}, {"frequency_cm-1": 238, "symmetry": "Bg", "relative_intensity": null, "raman_active": true, "kinetic_energy": "O 84%", "motion": "bends Al₂O₇ groups"}, {"frequency_cm-1": 242, "symmetry": "Ag", "relative_intensity": null, "raman_active": true, "kinetic_energy": "O 58%, La 36%"}, {"frequency_cm-1": 248, "symmetry": "Bu (⊥ b)", "relative_intensity": 5, "raman_active": false, "kinetic_energy": "O 80%", "motion": "stretches La–O"}, {"frequency_cm-1": 252, "symmetry": "Ag", "relative_intensity": null, "raman_active": true, "kinetic_energy": "O 83%", "motion": "stretches La–O"}, {"frequency_cm-1": 254, "symmetry": "Bg", "relative_intensity": null, "raman_active": true, "kinetic_energy": "O 77%, Al 21%"}, {"frequency_cm-1": 262, "symmetry": "Au (∥ b)", "relative_intensity": 5, "raman_active": false, "kinetic_energy": "O 87%", "motion": "stretches La–O"}, {"frequency_cm-1": 263, "symmetry": "Bu (⊥ b)", "relative_intensity": 40, "raman_active": false, "kinetic_energy": "O 88%", "motion": "stretches La–O"}, {"frequency_cm-1": 270, "symmetry": "Bg", "relative_intensity": null, "raman_active": true, "kinetic_energy": "O 75%, Al 18%", "motion": "stretches La–O"}, {"frequency_cm-1": 274, "symmetry": "Au (∥ b)", "relative_intensity": 3, "raman_active": false, "kinetic_energy": "O 91%", "motion": "bends Al₂O₇ groups"}, {"frequency_cm-1": 279, "symmetry": "Ag", "relative_intensity": null, "raman_active": true, "kinetic_energy": "O 93%", "motion": "bends Al₂O₇ groups"}, {"frequency_cm-1": 279, "symmetry": "Au (∥ b)", "relative_intensity": 0, "raman_active": false, "kinetic_energy": "O 88%", "motion": "stretches La–O"}, {"frequency_cm-1": 282, "symmetry": "Bu (⊥ b)", "relative_intensity": 46, "raman_active": false, "kinetic_energy": "O 91%", "motion": "stretches La–O"}, {"frequency_cm-1": 288, "symmetry": "Ag", "relative_intensity": null, "raman_active": true, "kinetic_energy": "O 97%", "motion": "stretches La–O"}, {"frequency_cm-1": 289, "symmetry": "Bg", "relative_intensity": null, "raman_active": true, "kinetic_energy": "O 90%", "motion": "stretches La–O"}, {"frequency_cm-1": 289, "symmetry": "Au (∥ b)", "relative_intensity": 17, "raman_active": false, "kinetic_energy": "O 95%", "motion": "stretches La–O"}, {"frequency_cm-1": 296, "symmetry": "Bu (⊥ b)", "relative_intensity": 31, "raman_active": false, "kinetic_energy": "O 93%", "motion": "stretches La–O"}, {"frequency_cm-1": 296, "symmetry": "Ag", "relative_intensity": null, "raman_active": true, "kinetic_energy": "O 90%", "motion": "stretches La–O"}, {"frequency_cm-1": 300, "symmetry": "Bg", "relative_intensity": null, "raman_active": true, "kinetic_energy": "O 93%", "motion": "stretches La–O"}, {"frequency_cm-1": 301, "symmetry": "Bu (⊥ b)", "relative_intensity": 27, "raman_active": false, "kinetic_energy": "O 90%", "motion": "stretches La–O"}, {"frequency_cm-1": 302, "symmetry": "Ag", "relative_intensity": null, "raman_active": true, "kinetic_energy": "O 90%", "motion": "bends Al₂O₇ groups"}, {"frequency_cm-1": 303, "symmetry": "Bg", "relative_intensity": null, "raman_active": true, "kinetic_energy": "O 73%, Al 23%", "motion": "stretches La–O"}, {"frequency_cm-1": 304, "symmetry": "Au (∥ b)", "relative_intensity": 14, "raman_active": false, "kinetic_energy": "O 91%", "motion": "stretches La–O"}, {"frequency_cm-1": 307, "symmetry": "Bu (⊥ b)", "relative_intensity": 11, "raman_active": false, "kinetic_energy": "O 91%", "motion": "bends Al₂O₇ groups"}, {"frequency_cm-1": 307, "symmetry": "Ag", "relative_intensity": null, "raman_active": true, "kinetic_energy": "O 89%", "motion": "stretches La–O"}, {"frequency_cm-1": 309, "symmetry": "Bu (⊥ b)", "relative_intensity": 24, "raman_active": false, "kinetic_energy": "O 94%", "motion": "stretches La–O"}, {"frequency_cm-1": 313, "symmetry": "Bg", "relative_intensity": null, "raman_active": true, "kinetic_energy": "O 90%", "motion": "bends Al₂O₇ groups"}, {"frequency_cm-1": 318, "symmetry": "Bu (⊥ b)", "relative_intensity": 8, "raman_active": false, "kinetic_energy": "O 93%", "motion": "bends Al₂O₇ groups"}, {"frequency_cm-1": 319, "symmetry": "Au (∥ b)", "relative_intensity": 0, "raman_active": false, "kinetic_energy": "O 95%", "motion": "stretches La–O"}, {"frequency_cm-1": 322, "symmetry": "Au (∥ b)", "relative_intensity": 1, "raman_active": false, "kinetic_energy": "O 87%", "motion": "bends Al₂O₇ groups"}, {"frequency_cm-1": 331, "symmetry": "Bg", "relative_intensity": null, "raman_active": true, "kinetic_energy": "O 94%", "motion": "stretches La–O"}, {"frequency_cm-1": 331, "symmetry": "Bu (⊥ b)", "relative_intensity": 3, "raman_active": false, "kinetic_energy": "O 88%", "motion": "stretches La–O"}, {"frequency_cm-1": 343, "symmetry": "Bg", "relative_intensity": null, "raman_active": true, "kinetic_energy": "O 96%", "motion": "stretches La–O"}, {"frequency_cm-1": 344, "symmetry": "Ag", "relative_intensity": null, "raman_active": true, "kinetic_energy": "O 97%", "motion": "stretches La–O"}, {"frequency_cm-1": 346, "symmetry": "Bg", "relative_intensity": null, "raman_active": true, "kinetic_energy": "O 97%", "motion": "stretches La–O"}, {"frequency_cm-1": 358, "symmetry": "Au (∥ b)", "relative_intensity": 23, "raman_active": false, "kinetic_energy": "O 86%", "motion": "stretches La–O"}, {"frequency_cm-1": 360, "symmetry": "Ag", "relative_intensity": null, "raman_active": true, "kinetic_energy": "O 92%", "motion": "stretches La–O"}, {"frequency_cm-1": 361, "symmetry": "Bg", "relative_intensity": null, "raman_active": true, "kinetic_energy": "O 91%", "motion": "bends Al₂O₇ groups"}, {"frequency_cm-1": 363, "symmetry": "Au (∥ b)", "relative_intensity": 7, "raman_active": false, "kinetic_energy": "O 71%, Al 27%", "motion": "bends Al₂O₇ groups"}, {"frequency_cm-1": 368, "symmetry": "Ag", "relative_intensity": null, "raman_active": true, "kinetic_energy": "O 89%", "motion": "bends Al₂O₇ groups"}, {"frequency_cm-1": 375, "symmetry": "Bu (⊥ b)", "relative_intensity": 49, "raman_active": false, "kinetic_energy": "O 76%, Al 23%", "motion": "bends Al₂O₇ groups"}, {"frequency_cm-1": 380, "symmetry": "Au (∥ b)", "relative_intensity": 3, "raman_active": false, "kinetic_energy": "O 78%, Al 21%", "motion": "bends Al₂O₇ groups"}, {"frequency_cm-1": 381, "symmetry": "Bg", "relative_intensity": null, "raman_active": true, "kinetic_energy": "O 77%, Al 23%", "motion": "bends Al₂O₇ groups"}, {"frequency_cm-1": 381, "symmetry": "Ag", "relative_intensity": null, "raman_active": true, "kinetic_energy": "O 86%", "motion": "bends Al₂O₇ groups"}, {"frequency_cm-1": 389, "symmetry": "Au (∥ b)", "relative_intensity": 5, "raman_active": false, "kinetic_energy": "O 73%, Al 26%", "motion": "stretches La–O"}, {"frequency_cm-1": 394, "symmetry": "Ag", "relative_intensity": null, "raman_active": true, "kinetic_energy": "O 64%, Al 35%", "motion": "bends Al₂O₇ groups"}, {"frequency_cm-1": 396, "symmetry": "Bg", "relative_intensity": null, "raman_active": true, "kinetic_energy": "O 66%, Al 32%", "motion": "bends Al₂O₇ groups"}, {"frequency_cm-1": 398, "symmetry": "Au (∥ b)", "relative_intensity": 0, "raman_active": false, "kinetic_energy": "O 79%, Al 18%", "motion": "stretches La–O"}, {"frequency_cm-1": 399, "symmetry": "Bu (⊥ b)", "relative_intensity": 22, "raman_active": false, "kinetic_energy": "O 82%, Al 17%", "motion": "bends Al₂O₇ groups"}, {"frequency_cm-1": 400, "symmetry": "Ag", "relative_intensity": null, "raman_active": true, "kinetic_energy": "O 67%, Al 32%", "motion": "bends Al₂O₇ groups"}, {"frequency_cm-1": 406, "symmetry": "Bu (⊥ b)", "relative_intensity": 23, "raman_active": false, "kinetic_energy": "O 76%, Al 23%", "motion": "bends Al₂O₇ groups"}, {"frequency_cm-1": 410, "symmetry": "Au (∥ b)", "relative_intensity": 1, "raman_active": false, "kinetic_energy": "O 71%, Al 27%", "motion": "bends Al₂O₇ groups"}, {"frequency_cm-1": 415, "symmetry": "Bu (⊥ b)", "relative_intensity": 5, "raman_active": false, "kinetic_energy": "O 79%, Al 19%", "motion": "bends Al₂O₇ groups"}, {"frequency_cm-1": 417, "symmetry": "Bu (⊥ b)", "relative_intensity": 4, "raman_active": false, "kinetic_energy": "O 66%, Al 32%", "motion": "bends Al₂O₇ groups"}, {"frequency_cm-1": 417, "symmetry": "Bg", "relative_intensity": null, "raman_active": true, "kinetic_energy": "O 69%, Al 29%", "motion": "bends Al₂O₇ groups"}, {"frequency_cm-1": 422, "symmetry": "Ag", "relative_intensity": null, "raman_active": true, "kinetic_energy": "O 67%, Al 31%", "motion": "bends Al₂O₇ groups"}, {"frequency_cm-1": 430, "symmetry": "Bg", "relative_intensity": null, "raman_active": true, "kinetic_energy": "O 94%", "motion": "stretches La–O"}, {"frequency_cm-1": 437, "symmetry": "Au (∥ b)", "relative_intensity": 4, "raman_active": false, "kinetic_energy": "O 79%, Al 19%", "motion": "bends Al₂O₇ groups"}, {"frequency_cm-1": 441, "symmetry": "Ag", "relative_intensity": null, "raman_active": true, "kinetic_energy": "O 84%, Al 15%", "motion": "bends Al₂O₇ groups"}, {"frequency_cm-1": 444, "symmetry": "Bu (⊥ b)", "relative_intensity": 1, "raman_active": false, "kinetic_energy": "O 89%", "motion": "bends Al₂O₇ groups"}, {"frequency_cm-1": 446, "symmetry": "Bg", "relative_intensity": null, "raman_active": true, "kinetic_energy": "O 83%, Al 16%", "motion": "stretches La–O"}, {"frequency_cm-1": 455, "symmetry": "Au (∥ b)", "relative_intensity": 3, "raman_active": false, "kinetic_energy": "O 84%", "motion": "bends Al₂O₇ groups"}, {"frequency_cm-1": 460, "symmetry": "Bg", "relative_intensity": null, "raman_active": true, "kinetic_energy": "O 83%, Al 16%", "motion": "bends Al₂O₇ groups"}, {"frequency_cm-1": 462, "symmetry": "Ag", "relative_intensity": null, "raman_active": true, "kinetic_energy": "O 86%", "motion": "bends Al₂O₇ groups"}, {"frequency_cm-1": 463, "symmetry": "Bu (⊥ b)", "relative_intensity": 0, "raman_active": false, "kinetic_energy": "O 79%, Al 19%", "motion": "bends Al₂O₇ groups"}, {"frequency_cm-1": 479, "symmetry": "Bu (⊥ b)", "relative_intensity": 0, "raman_active": false, "kinetic_energy": "O 93%", "motion": "stretches La–O"}, {"frequency_cm-1": 493, "symmetry": "Au (∥ b)", "relative_intensity": 2, "raman_active": false, "kinetic_energy": "O 90%", "motion": "bends Al₂O₇ groups"}, {"frequency_cm-1": 495, "symmetry": "Bg", "relative_intensity": null, "raman_active": true, "kinetic_energy": "O 81%", "motion": "bends Al₂O₇ groups"}, {"frequency_cm-1": 495, "symmetry": "Ag", "relative_intensity": null, "raman_active": true, "kinetic_energy": "O 91%", "motion": "stretches La–O"}, {"frequency_cm-1": 505, "symmetry": "Bu (⊥ b)", "relative_intensity": 17, "raman_active": false, "kinetic_energy": "O 80%, Al 18%", "motion": "bends Al₂O₇ groups"}, {"frequency_cm-1": 510, "symmetry": "Ag", "relative_intensity": null, "raman_active": true, "kinetic_energy": "O 84%, Al 16%", "motion": "bends Al₂O₇ groups"}, {"frequency_cm-1": 519, "symmetry": "Au (∥ b)", "relative_intensity": 1, "raman_active": false, "kinetic_energy": "O 90%", "motion": "bends Al₂O₇ groups"}, {"frequency_cm-1": 523, "symmetry": "Bg", "relative_intensity": null, "raman_active": true, "kinetic_energy": "O 90%", "motion": "bends Al₂O₇ groups"}, {"frequency_cm-1": 548, "symmetry": "Bu (⊥ b)", "relative_intensity": 0, "raman_active": false, "kinetic_energy": "Al 55%, O 44%", "motion": "stretches Al–O symmetrically"}, {"frequency_cm-1": 558, "symmetry": "Ag", "relative_intensity": null, "raman_active": true, "kinetic_energy": "Al 50%, O 49%", "motion": "stretches Al–O symmetrically"}, {"frequency_cm-1": 559, "symmetry": "Bg", "relative_intensity": null, "raman_active": true, "kinetic_energy": "O 56%, Al 43%", "motion": "stretches Al–O symmetrically"}, {"frequency_cm-1": 562, "symmetry": "Au (∥ b)", "relative_intensity": 3, "raman_active": false, "kinetic_energy": "O 53%, Al 46%", "motion": "stretches Al–O symmetrically"}, {"frequency_cm-1": 675, "symmetry": "Ag", "relative_intensity": null, "raman_active": true, "kinetic_energy": "O 86%", "motion": "stretches Al–O"}, {"frequency_cm-1": 676, "symmetry": "Au (∥ b)", "relative_intensity": 13, "raman_active": false, "kinetic_energy": "O 84%, Al 16%", "motion": "stretches Al–O"}, {"frequency_cm-1": 679, "symmetry": "Bu (⊥ b)", "relative_intensity": 48, "raman_active": false, "kinetic_energy": "O 84%, Al 16%", "motion": "stretches Al–O"}, {"frequency_cm-1": 682, "symmetry": "Bg", "relative_intensity": null, "raman_active": true, "kinetic_energy": "O 84%, Al 16%", "motion": "stretches Al–O"}, {"frequency_cm-1": 704, "symmetry": "Bu (⊥ b)", "relative_intensity": 0, "raman_active": false, "kinetic_energy": "O 69%, Al 31%", "motion": "stretches Al–O"}, {"frequency_cm-1": 705, "symmetry": "Ag", "relative_intensity": null, "raman_active": true, "kinetic_energy": "O 61%, Al 39%", "motion": "stretches Al–O antisymmetrically"}, {"frequency_cm-1": 707, "symmetry": "Au (∥ b)", "relative_intensity": 95, "raman_active": false, "kinetic_energy": "O 63%, Al 37%", "motion": "stretches Al–O antisymmetrically"}, {"frequency_cm-1": 708, "symmetry": "Bg", "relative_intensity": null, "raman_active": true, "kinetic_energy": "O 66%, Al 34%", "motion": "stretches Al–O antisymmetrically"}, {"frequency_cm-1": 714, "symmetry": "Ag", "relative_intensity": null, "raman_active": true, "kinetic_energy": "O 67%, Al 33%", "motion": "stretches Al–O antisymmetrically"}, {"frequency_cm-1": 721, "symmetry": "Au (∥ b)", "relative_intensity": 5, "raman_active": false, "kinetic_energy": "O 65%, Al 35%", "motion": "stretches Al–O antisymmetrically"}, {"frequency_cm-1": 728, "symmetry": "Bu (⊥ b)", "relative_intensity": 5, "raman_active": false, "kinetic_energy": "O 77%, Al 22%", "motion": "stretches Al–O"}, {"frequency_cm-1": 733, "symmetry": "Bg", "relative_intensity": null, "raman_active": true, "kinetic_energy": "O 84%", "motion": "stretches Al–O symmetrically"}, {"frequency_cm-1": 740, "symmetry": "Ag", "relative_intensity": null, "raman_active": true, "kinetic_energy": "O 71%, Al 29%", "motion": "stretches Al–O"}, {"frequency_cm-1": 743, "symmetry": "Au (∥ b)", "relative_intensity": 10, "raman_active": false, "kinetic_energy": "O 82%, Al 18%", "motion": "stretches Al–O"}, {"frequency_cm-1": 751, "symmetry": "Bu (⊥ b)", "relative_intensity": 100, "raman_active": false, "kinetic_energy": "O 60%, Al 40%", "motion": "stretches Al–O antisymmetrically"}, {"frequency_cm-1": 763, "symmetry": "Au (∥ b)", "relative_intensity": 0, "raman_active": false, "kinetic_energy": "O 54%, Al 46%", "motion": "stretches Al–O antisymmetrically"}, {"frequency_cm-1": 763, "symmetry": "Bg", "relative_intensity": null, "raman_active": true, "kinetic_energy": "O 54%, Al 46%", "motion": "stretches Al–O antisymmetrically"}, {"frequency_cm-1": 770, "symmetry": "Ag", "relative_intensity": null, "raman_active": true, "kinetic_energy": "O 63%, Al 37%", "motion": "stretches Al–O antisymmetrically"}, {"frequency_cm-1": 773, "symmetry": "Bu (⊥ b)", "relative_intensity": 1, "raman_active": false, "kinetic_energy": "O 59%, Al 40%", "motion": "stretches Al–O antisymmetrically"}, {"frequency_cm-1": 777, "symmetry": "Ag", "relative_intensity": null, "raman_active": true, "kinetic_energy": "O 57%, Al 43%", "motion": "stretches Al–O antisymmetrically"}, {"frequency_cm-1": 783, "symmetry": "Bg", "relative_intensity": null, "raman_active": true, "kinetic_energy": "O 55%, Al 44%", "motion": "stretches Al–O antisymmetrically"}, {"frequency_cm-1": 803, "symmetry": "Bu (⊥ b)", "relative_intensity": 20, "raman_active": false, "kinetic_energy": "O 61%, Al 39%", "motion": "stretches Al–O antisymmetrically"}, {"frequency_cm-1": 809, "symmetry": "Bg", "relative_intensity": null, "raman_active": true, "kinetic_energy": "O 61%, Al 39%", "motion": "stretches Al–O antisymmetrically"}, {"frequency_cm-1": 838, "symmetry": "Au (∥ b)", "relative_intensity": 10, "raman_active": false, "kinetic_energy": "O 58%, Al 42%", "motion": "stretches Al–O antisymmetrically"}, {"frequency_cm-1": 870, "symmetry": "Au (∥ b)", "relative_intensity": 0, "raman_active": false, "kinetic_energy": "O 85%, Al 15%", "motion": "stretches Al–O antisymmetrically"}, {"frequency_cm-1": 870, "symmetry": "Ag", "relative_intensity": null, "raman_active": true, "kinetic_energy": "O 85%, Al 15%", "motion": "stretches Al–O antisymmetrically"}, {"frequency_cm-1": 871, "symmetry": "Bg", "relative_intensity": null, "raman_active": true, "kinetic_energy": "O 85%, Al 15%", "motion": "stretches Al–O antisymmetrically"}, {"frequency_cm-1": 871, "symmetry": "Bu (⊥ b)", "relative_intensity": 28, "raman_active": false, "kinetic_energy": "O 85%, Al 15%", "motion": "stretches Al–O antisymmetrically"}]}, "structure": {"cell": {"a": 7.946, "b": 11.087, "c": 11.449, "beta": 109.82}, "sites": [["La", "4e", 0.0246, 0.0943, 0.2922], ["La", "4e", 0.1667, 0.6256, 0.5737], ["La", "4e", 0.3369, 0.1262, 0.9173], ["La", "4e", 0.4721, 0.5811, 0.188], ["Al", "4e", 0.1503, 0.1937, 0.6229], ["Al", "4e", 0.2721, 0.6957, 0.8689], ["O", "4e", 0.0633, 0.7392, 0.8778], ["O", "4e", 0.0703, 0.0079, 0.8981], ["O", "4e", 0.1374, 0.2284, 0.4708], ["O", "4e", 0.2029, 0.0445, 0.6748], ["O", "4e", 0.2694, 0.7172, 0.2388], ["O", "4e", 0.281, 0.2156, 0.2471], ["O", "4e", 0.279, 0.5443, 0.8268], ["O", "4e", 0.4146, 0.7336, 0.0172], ["O", "4e", 0.4252, 0, 0.1064]], "relaxed_in": "r²SCAN", "starting_structure": "a calculated one from the Materials Project"}, "ground_state": {"method": "r²SCAN", "program": "dft", "energy_above_hull_meV_per_atom": 12, "magnetic_order": "none"}, "notes_on_the_results": {"notes": ["The second strongest line, at 707 cm⁻¹, is 95% as strong as the strongest, so a small error could make them change places.", "The Born charges, as means over directions and each element's atoms, are 3.95 for La, 2.56 for Al and −2.33 for O. A line's dipole needn't follow from the mean Born charges, since their principal values run from 3.02 to 4.54 for La, from 2.08 to 3.13 for Al and from −2.84 to −1.71 for O."]}, "run_times": {"this_property": ["r²SCAN DFPT Γ-point phonons, permittivity and Born charges with their ground state (60 atoms, 12 k-points, further k-points of its own for the field's response): 6.8 min on 16 vCPUs (AMD EPYC)."]}}